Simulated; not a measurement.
{"fragment": "SiFI", "formula": "SiFI", "face": "MnP-type RhSi(011)", "about": "Part of a network of reactions for the thermal atomic layer deposition of RhSi on itself. The slab was cut from the crystal at rev-vdW-DF2's lattice (a = 5.570, b = 3.107, c = 6.393 Å), and is 7.0 Å thick, with its lowest 50% of atoms held and Si outermost. In rev-vdW-DF2 it had the lowest surface energy of 38 endings of 9 low-index faces that aren't polar, each in its smallest cell, at chemical potentials midway between those of the film's equilibria with its two neighbouring solids. In rev-vdW-DF2's tests of this slab with Cl, CO and an adatom, a finer k-mesh than the energies' moved an energy of adsorption by up to 0.02 eV (1.2%), and more held layers by 0.05 eV (3.8%), where the percentages are of those energies' mean size. The film is taken to be this form of the crystal, though it may grow in another, or be amorphous.", "method": "Plane-wave PAW DFT. rev-vdW-DF2 made the structures and vibrations, from starts that learned potentials proposed, and r²SCAN+rVV10, optB88-vdW and RPBE are single points on those structures. optB88-vdW is close kin to rev-vdW-DF2, so their agreement shows little, and RPBE has no dispersion, so it binds large fragments too weakly. A star marks what is adsorbed. Each fragment is alone in its cell on a clean face, where a film that grows is crowded and rough. Energies are electronic, with no zero-point energy unless they say so. The slab is Rh48Si48, with its lowest 48 atoms held, in a cell of 1.58 nm² by 22.5 Å, with a dipole correction. Its k-mesh is 2×2 shifted for structures and 2×2 shifted for energies, which are extrapolated from a Gaussian smearing of 0.2 eV. Each energy had a search for lower electronic states. rev-vdW-DF2's also tested for a magnet, and the other methods have spin only where it found one. Free molecules and solids were relaxed in rev-vdW-DF2 too, in cells and meshes of their own, and each method has one cutoff for them and the slab. Atoms count as bonded within 1.22 times the sum of their covalent radii plus 0.1 Å, and hollows of different stacking aren't told apart. Wavenumbers are with the slab held still, so by the reduced mass the stretch of a bond to one of its atoms is too low, by up to about half where that atom is much the lighter.", "search": "The learned potential PET-MAD relaxed 112 starts, which were made by docking it at random sites. It then tried 64 changes to the lowest. Another learned potential relaxed 144 more starts. DFT relaxed 5 of the proposed structures.", "known_errors": ["Against 9 binding energies of H, O and small molecules on Ru, Rh and Ir, derived from measurements, the mean absolute error was 0.33 eV (29% of the mean size) in rev-vdW-DF2, 0.49 (43%) in r²SCAN+rVV10, 0.33 (29%) in optB88-vdW and 0.29 (25%) in RPBE. In rev-vdW-DF2, all of them were too strong. RPBE's error is mostly that of NH₃ and two alkanes, which it binds too weakly or not at all. In rev-vdW-DF2, 7 differences between them of over 0.2 eV (0.61 on average) were 25% off, and 100% had the right sign. So rev-vdW-DF2 missed our pass mark (0.2 eV and 25%, with differences under 50% off and 85% right in sign). Trends between faces are barely tested. No measured case had a halogen, a precursor or a large ligand, or was on Mo or a compound.", "A random 75 early fragments were searched again, about three times as hard and from another seed. In rev-vdW-DF2 that found a state over 0.1 eV lower (3% of a mean formation energy) in 6 of them, by at most 0.8 eV. The larger ones among them had had about 50 to 65 starts on PET-MAD, where later ones have 112."], "first_starts_that_became_something_else_on_PET-MAD": {"SiF* + I*": 13, "F* + I* + Si*": 5, "SiI* + F*": 4}, "formation_energy_eV": {"reaction": "HF(g) + SiH4(g) + HI(g) → SiFI* + 3 H2(g)", "rev-vdW-DF2": -3.35, "r²SCAN+rVV10": -3.5, "optB88-vdW": -3.35, "RPBE": -2.45, "range": "1.05 eV, 33% of their mean size (0.15 eV without RPBE)", "signs": "agree"}, "in_rev-vdW-DF2": {"bonded": "Si to 2 Rh; I to 1 Si", "bonds_to_the_slab_Å": {"Si2–Rh(s)": [2.31, 2.32], "I3–Si(s)": [2.82]}, "own_bonds_Å": {"F1–Si2": 1.61, "Si2–I3": 2.65}, "bader_charge_e": 0.35, "bader_charges_e": {"F1": -0.86, "Si2": 1.57, "I3": -0.35}, "work_function_eV": {"clean": 4.84, "with_it": 4.83}, "d_band_centre_of_the_bonded_atoms_when_clean_eV": -2.06, "largest_move_of_a_slab_atom_Å": 0.15, "wavenumbers_cm-1": "28 39 86 103 162 196 258 341 824", "poses_and_their_eV_above_it_on_the_structures_mesh": [["Si to 2 Rh; I to 1 Si", 0.0], ["Si to 2 Rh; I to 1 Rh", 0.07]], "structure_Å": "F1 0.00 0.00 2.45; Si2 -0.68 -0.90 1.29; I3 -2.68 -1.87 2.72; Rh(s) -1.54 -0.03 -0.68; Rh(s) 0.46 -2.00 -0.40; Si(s) -3.54 -1.23 0.11"}, "run_times": ["a search for a fragment's poses with the learned potential PET-MAD (99 atoms): 538 s on 16 vCPUs (AMD EPYC).", "relaxations with a learned potential, and not DFT (99 atoms): 15 s on one shared H100.", "rev-vdW-DF2 relaxation of a slab, 6 runs (96 to 99 atoms): 34 to 204 s each on 16 vCPUs (AMD EPYC).", "rev-vdW-DF2 single point on a slab, with a search for lower electronic states, 4 runs (96 to 99 atoms): 20 to 908 s each on 16 vCPUs (AMD EPYC, Intel Xeon).", "r²SCAN+rVV10 single point on a slab, with a search for lower electronic states, 2 runs (96 to 99 atoms): 98 to 185 s each on 16 vCPUs (AMD EPYC).", "optB88-vdW single point on a slab, with a search for lower electronic states, 2 runs (96 to 99 atoms): 34 to 44 s each on 16 vCPUs (AMD EPYC).", "RPBE single point on a slab, with a search for lower electronic states, 2 runs (96 to 99 atoms): 19 to 28 s each on 16 vCPUs (AMD EPYC).", "rev-vdW-DF2 force constants of an adsorbate by finite differences in the DFT code (99 atoms): 372 s on 16 vCPUs (AMD EPYC)."]}